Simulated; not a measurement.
{"formula": "SrTi4(PO4)6", "space_group": "R-3", "property": "a calculation that gave no result", "of": {"calculation": "a search for hops corrected by DFT", "settings": {"ion": "Sr", "by": "interstitial", "directions": 1}}, "method": {"name": "a search for hops corrected by DFT, for the crystal as relaxed in r²SCAN", "program": "UPET 0.3.1, and the DFT code"}, "notes": ["The remaining notes are on the crystal's structure and ground state.", "In a wide-gap oxide of Ti, V, Nb, Ta, Mo or W, the gap in r²SCAN is typically 0 to 15% below the measured edge of absorption, by our tests."], "structure": {"cell": {"a": 8.323, "c": 22.684}, "sites": [["Sr", "3a", 0, 0, 0], ["Ti", "6c", 0, 0, 0.1492], ["Ti", "6c", 0, 0, 0.3548], ["P", "18f", 0.003, 0.2856, 0.7482], ["O", "18f", 0.0142, 0.1889, 0.0908], ["O", "18f", 0.0142, 0.8187, 0.1942], ["O", "18f", 0.0716, 0.2179, 0.4002], ["O", "18f", 0.0767, 0.2187, 0.6976]], "relaxed_in": "r²SCAN", "starting_structure": "a calculated one from the Materials Project"}, "ground_state": {"method": "r²SCAN", "program": "dft", "energy_above_hull_meV_per_atom": 0, "magnetic_order": "none"}, "notes_on_the_results": {"notes": ["No barrier is given for interstitial Sr, since DFT didn't settle the saddle in 10 steps from the learned potential's structure. The search ran in the learned potential PET-MAD, in a supercell of 70 atoms that repeats every 8.3 Å, with the crystal's lattice held. The interstitial is made by adding Sr²⁺, against a uniform background charge. As the potential relaxes it in this supercell, without DFT, the interstitial can rest in several forms. Form A is at (0.33, 0.67, 0.17), with 6 O at 2.63 Å, 4 more O at 3.41 to 3.47 Å, 2 Ti at 3.43 Å and 6 P at 3.51 to 3.60 Å. Form B, which is 2.83 eV higher, is a pair of Sr atoms 3.97 Å apart that share one Sr site. In r²SCAN, form A is the lowest, and form B is 3.24 eV higher. Energies are counted from the interstitial's lowest form, and the potential's values, in the same supercell, are in brackets. Those values, all of the potential's other figures below and the lengths of the hops come from structures that the potential relaxed and DFT didn't. The interstitial's hop calculated in r²SCAN is one from form A to form B, in which 2 atoms move, but not in step, by 4.46 and 1.95 Å, with its saddle at 3.70 eV (2.86). DFT's steps broke off before they had settled the saddle at 3.70 eV, so that energy is only the last step's, and is no result. The potential's own energies, on structures that it relaxed and DFT didn't, give 2.86 eV in this supercell. Taken as they stand, DFT's give a path in all three directions at 3.70 eV. That figure comes from a run that broke down, so it is no result. In the supercell the potential has 2.86 eV for the saddle that limits its own easiest path, and on the same structures, with no atom moved, a second potential, PET-OMat, has 3.04 eV."]}, "run_times": {"this_calculation": ["The learned potential PET-MAD, relaxations and nudged elastic bands for an interstitial's hops, then single points of the smaller cell in PET-OMat (71 atoms, at least 2 paths, minima and saddles relaxed again with 281 atoms): 20 min on 16 vCPUs (AMD EPYC).", "The learned potential PET-MAD, finite-difference Hessian to precondition DFT's steps, 3 runs (71 atoms): 51 to 58 s each on 4 vCPUs (Intel Xeon), summing to 2.7 min.", "r²SCAN single point, 16 runs (71 atoms, 1 k-point, charged cell): 21 to 32 s each on 4 vCPUs (Intel Xeon), summing to 7.0 min.", "Together these used 6.0 vCPU-hours."]}}